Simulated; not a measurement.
{"formula": "CuGaSe2", "space_group": "I-42d", "property": "elastic stiffness", "method": {"name": "r²SCAN, from the stresses under strains of about 1% with the atoms relaxed, at 0 K", "program": "dft", "known_error": "In our tests of r²SCAN on semiconductors and insulators without moments, the bulk modulus was typically 6% from the measured one (167 crystals), and the shear modulus 4%, mostly too high (57)."}, "notes": ["The constants are the independent ones, in Voigt's notation, with x along a and y in the plane of a and b.", "The first three moduli are a polycrystal's, as Hill's means of Reuss's and Voigt's bounds, and they give the sound speeds and the Debye temperature. The hydrostatic bulk modulus is a single crystal's, in the limit of zero pressure. The minimum conductivity is Cahill's estimate of what vibrations alone would carry in the same solid fully disordered, at high temperature, and isn't the crystal's.", "An elastically stable crystal can still have unstable vibrations.", "The remaining notes are on the crystal's structure and ground state.", "r²SCAN puts Cu's and Ag's filled d levels too high, so such a compound's gap is typically 0.6 to 1.1 eV too narrow, and can close."], "structure": {"cell": {"a": 5.608, "c": 11.097}, "sites": [["Cu", "4a", 0, 0, 0], ["Ga", "4b", 0, 0, 0.5], ["Se", "8d", 0.2464, 0.25, 0.125]], "relaxed_in": "r²SCAN", "starting_structure": "a measured one from the Crystallography Open Database"}, "values": {"bulk_modulus_GPa": 69.8, "shear_modulus_GPa": 32.3, "young_modulus_GPa": 83.9, "poisson_ratio": 0.3, "elastically_stable": true, "elastic_constants_GPa": {"C11": 96.5, "C12": 55.8, "C13": 56.6, "C33": 96.8, "C44": 44.1, "C66": 44.5}, "density_g_per_cm3": 5.54, "hydrostatic_bulk_modulus_GPa": 69.8, "bulk_modulus_bounds_GPa": [69.8, 69.8], "shear_modulus_bounds_GPa": [29.9, 34.6], "universal_anisotropy_index": 0.78, "bulk_over_shear_modulus": 2.16, "young_moduli_along_x_y_z_GPa": [55.3, 55.3, 54.7], "linear_compressibilities_along_x_y_z_per_TPa": [4.82, 4.82, 4.69], "longitudinal_sound_speed_km_per_s": 4.51, "transverse_sound_speed_km_per_s": 2.41, "mean_sound_speed_km_per_s": 2.69, "debye_temperature_K": 287, "minimum_lattice_thermal_conductivity_W_per_m_K": 0.67}, "measured": ["The measured Debye temperature is 262 K, from the heat capacity (quoted by Toher et al., arXiv:1407.7789, 2014).", "Measured: Debye temperature 275 K (chalcopyrite).", "Measured: Debye temperature 262 K (chalcopyrite, low-temperature limit, T to 0 K).", "Measured: bulk modulus 71 GPa (chalcopyrite).", "Measured: density 5.56 g/cm³ (chalcopyrite)."], "ground_state": {"method": "r²SCAN", "program": "dft", "energy_above_hull_meV_per_atom": 0, "magnetic_order": "none"}, "run_times": {"this_property": ["r²SCAN relaxation in a fixed cell for the elastic constants, 4 runs (8 atoms, 288 k-points): from 28 s (4 steps) to 54 s (5 steps) on 16 vCPUs, summing to 2.8 min."]}}